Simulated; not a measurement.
{"material": "amorphous Al₂Mg₂O₅ on Si", "family": "amorphous insulators on silicon, germanium and other cubic channels", "design": {"channel": "Si", "host": "Al", "guest": "Mg", "share": 0.5, "nitrogen": 0}, "what": "one periodic stack of amorphous Al₂Mg₂O₅ and Si(001), with two interfaces", "formula": "Al32Mg32O96Si88", "method": "A stack is periodic, with two abrupt interfaces on Si(001), and has no native oxide, interlayer, hydrogen or fixed charge. The insulator has just enough extra anions to take the electrons of the faces' cut bonds. The insulator was melted and quenched between the faces by the learned potential PET-MAD, with every mass set to 25 u, under restraints that keep the channel whole, its back bonds free of anions, the anions apart and the film unpolarised. Then r²SCAN relaxed it for up to about eight steps at one k-point, with the channel's inner planes held, and lined up the two sides by the potentials at their atoms. The insulator's edges are medians over 6 cells of the glass alone, which PET-MAD quenched and r²SCAN relaxed. They are from PBE0 with 1/ε∞ of exact exchange, in one snapshot of PET-MAD's zero-point and 300 K vibrations. The channel's edges are HSE06's at r²SCAN's lattice, with the valence edge raised as spin–orbit coupling raises r²SCAN's. The code is our DFT code, but for the channel's lattice and spin–orbit shift and the glass's ε∞, which are VASP's.", "check_against_measurements": {"summary": "This method failed its check, against internal photoemission from one group on 12 channels and photoemission from seven groups on silicon. Between channels, a change in the insulator's conduction edge over the channel's valence edge was 0.68 eV off (root mean square), where 0.5 was allowed and predicting no change gives 0.70. A change of insulator was 0.69 eV off for electrons, against 0.64, and 0.87 for holes, against 0.92. Without silica, both were about twice as far off as predicting no change. Against internal photoemission, the conduction edges of insulators other than silica lay 0.5 eV too low on silicon, on average, and 0.5 eV too high on germanium. Barriers for holes were 0.7 eV too high on average, and Al₂O₃'s and HfO₂'s on silicon 0.9 to 2.3 eV too high. Nine of the alloy channels weren't compared, SiGe among them. The channel's gap, which the barrier for electrons subtracts, is unchecked, as are the density, the permittivity and the bonds.", "properties": {}}, "caveats": ["The potential feels no long-range field, and it sets where the ions near the interface end up, and so the interface's dipole. Melting eight pairs again in r²SCAN moved their mean barriers by up to 0.7 eV, and the standard errors leave that out.", "A stack has a gap if r²SCAN gives it over 0.3 eV at its one k-point. The others are averaged in, and the mean is unsound if they are the majority.", "By our own rule, a cell is partly crystallised if its cations' strongest Bragg peak is over half a perfect crystal's. Glassy ones have 0.15 to 0.4 of it, and some lie between.", "The hybrid's gaps of these glasses can miss those of real films by about 2 eV either way. Silica's is 9.9 eV against a measured 8.9 (Afanas'ev and Stesmans, 2000)."], "against_photoemission": "This very pair wasn't compared. In the check's Al₂O₃ on Si, the insulator's conduction edge over the channel's valence edge is 1.37 eV below the median of 4 series of measurements (whose values span 0.6 eV), and the barrier for holes is 1.87 eV above the median of 6 series of measurements (whose values span 1.0 eV). In the check's Al₂Hf₂O₇ on Si, the insulator's conduction edge over the channel's valence edge is 0.76 eV below one group's measured value, and the barrier for holes is 1.77 eV above one group's measured value. In the check's AlLaO₃ on Si, the insulator's conduction edge over the channel's valence edge is within 0.1 eV of one group's measured value, and the barrier for holes is 0.36 eV above what follows from that group's gap of the insulator. In the check's MgO on Si, the insulator's conduction edge over the channel's valence edge is 0.80 eV below one group's measured value, and the barrier for holes is 0.31 eV above what follows from that group's gap of the insulator. This design may miss by another amount.", "this_stack": {"electron_barrier_ev": 1.264, "hole_barrier_ev": 4.212, "r2scan_gap_at_one_k_point_ev": 1.23}, "mean_of_all_stacks": {"electron_barrier_ev": 1.534, "hole_barrier_ev": 3.94, "percent_with_a_gap": 100.0}, "partly_crystallised": false, "strongest_bragg_peak_of_the_cations": 0.289, "mean_atom_of_the_channel_faces": {"bonds_to_insulator_anions": 2.0, "bonds_to_insulator_cations": 0.062, "bonds_along_the_face": 0.0, "share_with_under_four_bonds": 0.0}, "largest_force_left_ev_angstrom": 0.053, "quench_ps": 13.8, "structure_from_learned_potential": {"lattice_angstrom": [[10.88, 0.0, 0.0], [0.0, 10.88, 0.0], [0.0, 0.0, 31.968]], "sites_fractional": [["Si", 0.0182, 0.0216, 0.4227], ["Si", 0.228, 0.2322, 0.4238], ["Si", 0.0297, 0.5259, 0.424], ["Si", 0.2183, 0.749, 0.4327], ["Si", 0.5264, 0.0281, 0.4262], ["Si", 0.7356, 0.2388, 0.4261], ["Si", 0.5156, 0.5209, 0.4257], ["Si", 0.7254, 0.7264, 0.4298], ["Si", 0.1317, 0.382, 0.3816], ["Si", 0.3786, 0.128, 0.3844], ["Si", 0.122, 0.8753, 0.3825], ["Si", 0.3717, 0.6389, 0.3879], ["Si", 0.6266, 0.3807, 0.3842], ["Si", 0.8743, 0.1308, 0.3824], ["Si", 0.6257, 0.8741, 0.3859], ["Si", 0.8741, 0.6276, 0.3859], ["Si", 0.002, 0.255, 0.3403], ["Si", 0.2531, 0.0001, 0.3413], ["Si", 0.9962, 0.7504, 0.3408], ["Si", 0.2579, 0.5075, 0.3412], ["Si", 0.5014, 0.2535, 0.3412], ["Si", 0.7505, 0.9986, 0.3415], ["Si", 0.4986, 0.7539, 0.3421], ["Si", 0.7539, 0.5015, 0.3413], ["Si", 0.125, 0.125, 0.2978], ["Si", 0.375, 0.375, 0.2978], ["Si", 0.125, 0.625, 0.2978], ["Si", 0.375, 0.875, 0.2978], ["Si", 0.625, 0.125, 0.2978], ["Si", 0.875, 0.375, 0.2978], ["Si", 0.625, 0.625, 0.2978], ["Si", 0.875, 0.875, 0.2978], ["Si", 0.0, 0.0, 0.2552], ["Si", 0.25, 0.25, 0.2552], ["Si", 0.0, 0.5, 0.2552], ["Si", 0.25, 0.75, 0.2552], ["Si", 0.5, 0.0, 0.2552], ["Si", 0.75, 0.25, 0.2552], ["Si", 0.5, 0.5, 0.2552], ["Si", 0.75, 0.75, 0.2552], ["Si", 0.125, 0.375, 0.2127], ["Si", 0.375, 0.125, 0.2127], ["Si", 0.125, 0.875, 0.2127], ["Si", 0.375, 0.625, 0.2127], ["Si", 0.625, 0.375, 0.2127], ["Si", 0.875, 0.125, 0.2127], ["Si", 0.625, 0.875, 0.2127], ["Si", 0.875, 0.625, 0.2127], ["Si", 0.0, 0.25, 0.1702], ["Si", 0.25, 0.0, 0.1702], ["Si", 0.0, 0.75, 0.1702], ["Si", 0.25, 0.5, 0.1702], ["Si", 0.5, 0.25, 0.1702], ["Si", 0.75, 0.0, 0.1702], ["Si", 0.5, 0.75, 0.1702], ["Si", 0.75, 0.5, 0.1702], ["Si", 0.125, 0.125, 0.1276], ["Si", 0.375, 0.375, 0.1276], ["Si", 0.125, 0.625, 0.1276], ["Si", 0.375, 0.875, 0.1276], ["Si", 0.625, 0.125, 0.1276], ["Si", 0.875, 0.375, 0.1276], ["Si", 0.625, 0.625, 0.1276], ["Si", 0.875, 0.875, 0.1276], ["Si", 0.0002, 0.002, 0.0836], ["Si", 0.2474, 0.2525, 0.0857], ["Si", 0.9994, 0.5, 0.0851], ["Si", 0.249, 0.7535, 0.0836], ["Si", 0.5002, 0.0011, 0.0843], ["Si", 0.7493, 0.25, 0.083], ["Si", 0.4997, 0.5022, 0.085], ["Si", 0.7442, 0.753, 0.0867], ["Si", 0.1229, 0.3757, 0.0424], ["Si", 0.3752, 0.1297, 0.0432], ["Si", 0.129, 0.8804, 0.0391], ["Si", 0.3786, 0.6315, 0.0423], ["Si", 0.6242, 0.3789, 0.0411], ["Si", 0.874, 0.1251, 0.0394], ["Si", 0.6231, 0.8743, 0.0418], ["Si", 0.8669, 0.6258, 0.0461], ["Si", 0.0184, 0.2341, 0.9978], ["Si", 0.236, 0.0348, 0.9974], ["Si", 0.9714, 0.7675, 0.0058], ["Si", 0.2691, 0.4875, 0.0036], ["Si", 0.4735, 0.2774, 0.001], ["Si", 0.7667, 0.9751, 0.9992], ["Si", 0.5173, 0.7366, 0.9967], ["Si", 0.7272, 0.528, 0.0003], ["O", 0.471, 0.4527, 0.7745], ["Al", 0.7211, 0.0269, 0.9032], ["O", 0.1274, 0.8257, 0.8269], ["O", 0.0618, 0.7454, 0.7422], ["O", 0.2626, 0.8829, 0.7528], ["Mg", 0.5335, 0.5949, 0.5122], ["O", 0.6381, 0.127, 0.4372], ["Mg", 0.3699, 0.4602, 0.7191], ["Al", 0.1537, 0.49, 0.7849], ["Mg", 0.8569, 0.0979, 0.4947], ["O", 0.9126, 0.6798, 0.8882], ["O", 0.5693, 0.0243, 0.8856], ["Mg", 0.4256, 0.6148, 0.8065], ["O", 0.1102, 0.2195, 0.6756], ["O", 0.8239, 0.4215, 0.8706], ["Mg", 0.9545, 0.8862, 0.834], ["Al", 0.173, 0.364, 0.8813], ["O", 0.0685, 0.4837, 0.8978], ["Al", 0.3357, 0.0101, 0.6663], ["Al", 0.9226, 0.351, 0.499], ["Al", 0.7127, 0.8339, 0.5201], ["Al", 0.2859, 0.6636, 0.5684], ["Mg", 0.0907, 0.913, 0.5094], ["Al", 0.7658, 0.7411, 0.6124], ["O", 0.977, 0.2824, 0.9532], ["O", 0.629, 0.6376, 0.99], ["O", 0.1639, 0.7, 0.6589], ["O", 0.2196, 0.5435, 0.961], ["Mg", 0.0522, 0.7554, 0.6083], ["O", 0.7356, 0.4468, 0.7292], ["Al", 0.33, 0.0447, 0.7602], ["Al", 0.0818, 0.4634, 0.5684], ["O", 0.5, 0.2347, 0.9524], ["O", 0.5335, 0.4298, 0.6859], ["Al", 0.6494, 0.3266, 0.7029], ["O", 0.9855, 0.5319, 0.7855], ["O", 0.1274, 0.6298, 0.4424], ["O", 0.3621, 0.5752, 0.5325], ["O", 0.9415, 0.113, 0.6234], ["O", 0.386, 0.6352, 0.7071], ["O", 0.7655, 0.2983, 0.665], ["Mg", 0.6705, 0.5119, 0.9036], ["Mg", 0.8998, 0.3914, 0.7489], ["O", 0.2451, 0.6246, 0.7912], ["Al", 0.6174, 0.9739, 0.6415], ["O", 0.7591, 0.3098, 0.5828], ["Al", 0.7268, 0.29, 0.8648], ["Mg", 0.1255, 0.51, 0.6746], ["Al", 0.1762, 0.7679, 0.7794], ["O", 0.205, 0.0582, 0.5254], ["O", 0.0448, 0.9022, 0.57], ["O", 0.1764, 0.9797, 0.6494], ["Mg", 0.2133, 0.2445, 0.7228], ["O", 0.6186, 0.623, 0.4445], ["O", 0.4626, 0.4665, 0.4686], ["O", 0.6463, 0.4844, 0.5466], ["O", 0.8178, 0.9038, 0.8896], ["O", 0.1248, 0.1251, 0.4325], ["O", 0.9703, 0.9781, 0.4689], ["O", 0.7293, 0.9995, 0.7727], ["Al", 0.4295, 0.1531, 0.5946], ["Mg", 0.9703, 0.1224, 0.8776], ["Al", 0.2002, 0.0505, 0.903], ["O", 0.1956, 0.42, 0.7376], ["O", 0.9353, 0.0597, 0.8182], ["O", 0.3983, 0.1536, 0.8035], ["Mg", 0.4888, 0.0491, 0.9397], ["Al", 0.94, 0.6421, 0.7412], ["O", 0.9952, 0.9869, 0.7065], ["Al", 0.0456, 0.0785, 0.6635], ["O", 0.4709, 0.0521, 0.6375], ["O", 0.6865, 0.0196, 0.9582], ["O", 0.6702, 0.9676, 0.6932], ["Al", 0.6091, 0.327, 0.5573], ["O", 0.4613, 0.0405, 0.5554], ["O", 0.8767, 0.8744, 0.9834], ["O", 0.6233, 0.8184, 0.6236], ["O", 0.6955, 0.2344, 0.8146], ["O", 0.5917, 0.3512, 0.8834], ["Al", 0.3291, 0.7033, 0.6618], ["O", 0.9955, 0.2125, 0.513], ["Mg", 0.5883, 0.5548, 0.7387], ["Mg", 0.5309, 0.2829, 0.7892], ["O", 0.3754, 0.8551, 0.6749], ["Al", 0.4617, 0.3713, 0.9156], ["O", 0.3085, 0.8289, 0.567], ["O", 0.4898, 0.5317, 0.9214], ["O", 0.482, 0.9689, 0.7601], ["O", 0.5673, 0.7685, 0.5303], ["O", 0.1667, 0.7498, 0.9064], ["O", 0.387, 0.6376, 0.6147], ["O", 0.4812, 0.9977, 0.4744], ["Mg", 0.4319, 0.8029, 0.7344], ["Mg", 0.7064, 0.8037, 0.775], ["O", 0.6409, 0.6848, 0.8845], ["O", 0.2998, 0.9719, 0.8675], ["O", 0.2329, 0.8289, 0.476], ["O", 0.1432, 0.1949, 0.8785], ["Mg", 0.458, 0.0219, 0.8402], ["O", 0.3327, 0.1095, 0.7088], ["Mg", 0.0165, 0.0841, 0.7606], ["Mg", 0.1326, 0.8509, 0.6978], ["Mg", 0.9119, 0.4182, 0.9255], ["O", 0.1232, 0.1288, 0.9882], ["Mg", 0.195, 0.9946, 0.5848], ["O", 0.2697, 0.1722, 0.6066], ["O", 0.7176, 0.0627, 0.6117], ["O", 0.0127, 0.6926, 0.9643], ["Al", 0.7782, 0.7541, 0.8709], ["O", 0.165, 0.3832, 0.8257], ["O", 0.8051, 0.7999, 0.5634], ["Mg", 0.3152, 0.4291, 0.5018], ["O", 0.7887, 0.5758, 0.6169], ["O", 0.5508, 0.708, 0.7707], ["Mg", 0.3494, 0.9333, 0.5132], ["O", 0.3893, 0.7238, 0.8606], ["O", 0.8886, 0.8167, 0.6398], ["O", 0.7724, 0.4822, 0.9549], ["O", 0.9828, 0.45, 0.4636], ["O", 0.8097, 0.7311, 0.7298], ["Al", 0.4865, 0.6862, 0.9047], ["O", 0.4756, 0.7849, 0.9502], ["O", 0.7752, 0.7798, 0.4732], ["Mg", 0.2354, 0.2133, 0.8218], ["O", 0.7172, 0.0003, 0.5173], ["O", 0.8977, 0.2186, 0.758], ["O", 0.0792, 0.4079, 0.62], ["Al", 0.1905, 0.2942, 0.6342], ["Mg", 0.9794, 0.8286, 0.9208], ["O", 0.1832, 0.1303, 0.7707], ["O", 0.1802, 0.361, 0.5409], ["O", 0.2881, 0.3991, 0.6613], ["Mg", 0.8165, 0.4818, 0.6704], ["O", 0.9269, 0.4522, 0.5454], ["Al", 0.788, 0.4726, 0.5736], ["O", 0.799, 0.164, 0.8899], ["Al", 0.1168, 0.6169, 0.9295], ["Al", 0.5709, 0.0746, 0.5153], ["O", 0.5962, 0.2051, 0.7339], ["O", 0.3236, 0.3447, 0.8928], ["O", 0.8018, 0.2687, 0.4717], ["Al", 0.2484, 0.8126, 0.8656], ["O", 0.8205, 0.7692, 0.8185], ["O", 0.5812, 0.2305, 0.5174], ["Mg", 0.8808, 0.9558, 0.5928], ["Mg", 0.8394, 0.8824, 0.6967], ["Al", 0.8043, 0.1325, 0.7926], ["O", 0.492, 0.3051, 0.5954], ["O", 0.9618, 0.5219, 0.703], ["Mg", 0.9433, 0.546, 0.8488], ["Al", 0.6114, 0.0436, 0.7378], ["O", 0.0553, 0.9823, 0.9028], ["O", 0.1289, 0.6196, 0.5729], ["Mg", 0.4418, 0.4486, 0.6326], ["O", 0.2988, 0.0303, 0.9495], ["Mg", 0.4863, 0.8018, 0.5836], ["Al", 0.7992, 0.1992, 0.6227], ["O", 0.3715, 0.3836, 0.9895], ["O", 0.2544, 0.2748, 0.4724], ["Al", 0.1587, 0.2124, 0.5148]]}, "structure_after_r2scan": {"lattice_angstrom": [[10.88, 0.0, 0.0], [0.0, 10.88, 0.0], [0.0, 0.0, 31.968]], "sites_fractional": [["Si", 0.015, 0.019, 0.4215], ["Si", 0.2262, 0.2277, 0.4227], ["Si", 0.029, 0.5221, 0.4229], ["Si", 0.2163, 0.7459, 0.4307], ["Si", 0.5255, 0.0247, 0.4247], ["Si", 0.7326, 0.237, 0.4244], ["Si", 0.5129, 0.5191, 0.4238], ["Si", 0.7245, 0.7226, 0.4284], ["Si", 0.1316, 0.3795, 0.3809], ["Si", 0.3777, 0.1257, 0.3837], ["Si", 0.1195, 0.8735, 0.3816], ["Si", 0.3702, 0.6384, 0.3871], ["Si", 0.6242, 0.3794, 0.3832], ["Si", 0.8726, 0.1302, 0.3816], ["Si", 0.6255, 0.8713, 0.3852], ["Si", 0.8735, 0.6248, 0.3853], ["Si", 0.0015, 0.2536, 0.3398], ["Si", 0.2514, 0.9987, 0.3407], ["Si", 0.995, 0.7481, 0.3401], ["Si", 0.2569, 0.5064, 0.3406], ["Si", 0.5004, 0.2516, 0.3405], ["Si", 0.7495, 0.9976, 0.3409], ["Si", 0.4981, 0.7523, 0.3413], ["Si", 0.7529, 0.5002, 0.3406], ["Si", 0.125, 0.125, 0.2978], ["Si", 0.375, 0.375, 0.2978], ["Si", 0.125, 0.625, 0.2978], ["Si", 0.375, 0.875, 0.2978], ["Si", 0.625, 0.125, 0.2978], ["Si", 0.875, 0.375, 0.2978], ["Si", 0.625, 0.625, 0.2978], ["Si", 0.875, 0.875, 0.2978], ["Si", 0.0, 0.0, 0.2552], ["Si", 0.25, 0.25, 0.2552], ["Si", 0.0, 0.5, 0.2552], ["Si", 0.25, 0.75, 0.2552], ["Si", 0.5, 0.0, 0.2552], ["Si", 0.75, 0.25, 0.2552], ["Si", 0.5, 0.5, 0.2552], ["Si", 0.75, 0.75, 0.2552], ["Si", 0.125, 0.375, 0.2127], ["Si", 0.375, 0.125, 0.2127], ["Si", 0.125, 0.875, 0.2127], ["Si", 0.375, 0.625, 0.2127], ["Si", 0.625, 0.375, 0.2127], ["Si", 0.875, 0.125, 0.2127], ["Si", 0.625, 0.875, 0.2127], ["Si", 0.875, 0.625, 0.2127], ["Si", 0.0, 0.25, 0.1702], ["Si", 0.25, 0.0, 0.1702], ["Si", 0.0, 0.75, 0.1702], ["Si", 0.25, 0.5, 0.1702], ["Si", 0.5, 0.25, 0.1702], ["Si", 0.75, 0.0, 0.1702], ["Si", 0.5, 0.75, 0.1702], ["Si", 0.75, 0.5, 0.1702], ["Si", 0.125, 0.125, 0.1276], ["Si", 0.375, 0.375, 0.1276], ["Si", 0.125, 0.625, 0.1276], ["Si", 0.375, 0.875, 0.1276], ["Si", 0.625, 0.125, 0.1276], ["Si", 0.875, 0.375, 0.1276], ["Si", 0.625, 0.625, 0.1276], ["Si", 0.875, 0.875, 0.1276], ["Si", 0.0019, 0.9996, 0.0837], ["Si", 0.2484, 0.2505, 0.0856], ["Si", 0.0008, 0.4979, 0.0855], ["Si", 0.2507, 0.7513, 0.0838], ["Si", 0.5018, 0.9987, 0.0846], ["Si", 0.7509, 0.2479, 0.0833], ["Si", 0.5012, 0.5004, 0.0849], ["Si", 0.7457, 0.7504, 0.0866], ["Si", 0.1218, 0.3722, 0.0424], ["Si", 0.3766, 0.125, 0.0432], ["Si", 0.1293, 0.8756, 0.039], ["Si", 0.3784, 0.6281, 0.042], ["Si", 0.6256, 0.375, 0.041], ["Si", 0.8745, 0.1214, 0.0397], ["Si", 0.6221, 0.8703, 0.0418], ["Si", 0.8676, 0.6207, 0.0462], ["Si", 0.0191, 0.2287, 0.9982], ["Si", 0.2358, 0.0299, 0.9979], ["Si", 0.9724, 0.761, 0.006], ["Si", 0.2687, 0.4826, 0.0042], ["Si", 0.4734, 0.2739, 0.0014], ["Si", 0.7681, 0.9698, 0.0003], ["Si", 0.5189, 0.7298, 0.9965], ["Si", 0.729, 0.5232, 0.0002], ["O", 0.4743, 0.4395, 0.7729], ["Al", 0.7214, 0.0183, 0.9042], ["O", 0.1322, 0.8101, 0.826], ["O", 0.0667, 0.7337, 0.7411], ["O", 0.2676, 0.87, 0.7528], ["Mg", 0.5314, 0.5874, 0.5106], ["O", 0.6368, 0.1238, 0.4358], ["Mg", 0.3704, 0.4486, 0.7174], ["Al", 0.1566, 0.4762, 0.784], ["Mg", 0.8518, 0.0934, 0.4925], ["O", 0.9159, 0.6715, 0.8867], ["O", 0.5687, 0.0185, 0.8873], ["Mg", 0.4302, 0.6012, 0.8053], ["O", 0.1108, 0.2096, 0.6743], ["O", 0.8271, 0.4108, 0.87], ["Mg", 0.9617, 0.8729, 0.8347], ["Al", 0.1757, 0.3532, 0.8807], ["O", 0.0718, 0.474, 0.8973], ["Al", 0.3362, 0.0, 0.6649], ["Al", 0.9211, 0.3462, 0.4973], ["Al", 0.7105, 0.8268, 0.5186], ["Al", 0.2836, 0.6555, 0.567], ["Mg", 0.0877, 0.9066, 0.5078], ["Al", 0.765, 0.7324, 0.6106], ["O", 0.9772, 0.2746, 0.9532], ["O", 0.632, 0.6331, 0.9894], ["O", 0.1649, 0.6903, 0.6577], ["O", 0.2184, 0.5352, 0.9613], ["Mg", 0.0522, 0.7477, 0.607], ["O", 0.7373, 0.436, 0.7272], ["Al", 0.335, 0.0314, 0.7587], ["Al", 0.079, 0.4548, 0.5672], ["O", 0.5002, 0.2305, 0.9526], ["O", 0.5341, 0.4181, 0.6839], ["Al", 0.651, 0.3163, 0.7008], ["O", 0.9887, 0.5208, 0.7842], ["O", 0.1267, 0.6265, 0.4408], ["O", 0.3604, 0.5672, 0.5314], ["O", 0.9414, 0.102, 0.6222], ["O", 0.3904, 0.6235, 0.705], ["O", 0.7674, 0.2874, 0.6631], ["Mg", 0.6732, 0.5005, 0.9031], ["Mg", 0.9012, 0.3793, 0.7473], ["O", 0.2492, 0.6099, 0.7897], ["Al", 0.6175, 0.9656, 0.6387], ["O", 0.7586, 0.3011, 0.581], ["Al", 0.7301, 0.2786, 0.8639], ["Mg", 0.1258, 0.5015, 0.6717], ["Al", 0.1811, 0.754, 0.7784], ["O", 0.2014, 0.0516, 0.5239], ["O", 0.0442, 0.8932, 0.5686], ["O", 0.1771, 0.9706, 0.6478], ["Mg", 0.2129, 0.2302, 0.7221], ["O", 0.6175, 0.6191, 0.4427], ["O", 0.4586, 0.4634, 0.4665], ["O", 0.6442, 0.4761, 0.5453], ["O", 0.8143, 0.8922, 0.8913], ["O", 0.1226, 0.1213, 0.4315], ["O", 0.9673, 0.9739, 0.4676], ["O", 0.7339, 0.9889, 0.7696], ["Al", 0.427, 0.1449, 0.5929], ["Mg", 0.9721, 0.1114, 0.8763], ["Al", 0.1997, 0.0375, 0.9029], ["O", 0.1993, 0.4045, 0.7371], ["O", 0.9374, 0.0458, 0.8175], ["O", 0.4024, 0.138, 0.8025], ["Mg", 0.4912, 0.0439, 0.942], ["Al", 0.9444, 0.6311, 0.7397], ["O", 0.9982, 0.9753, 0.7052], ["Al", 0.0462, 0.0684, 0.6622], ["O", 0.4697, 0.0419, 0.6353], ["O", 0.6888, 0.0157, 0.9593], ["O", 0.6747, 0.9598, 0.6897], ["Al", 0.6082, 0.3183, 0.5557], ["O", 0.4575, 0.0337, 0.5534], ["O", 0.8772, 0.8683, 0.984], ["O", 0.6219, 0.8089, 0.6217], ["O", 0.7001, 0.2218, 0.8136], ["O", 0.5953, 0.3403, 0.8825], ["Al", 0.3302, 0.6929, 0.6604], ["O", 0.9922, 0.2069, 0.5113], ["Mg", 0.588, 0.5432, 0.7363], ["Mg", 0.5346, 0.2694, 0.7876], ["O", 0.3725, 0.8448, 0.6738], ["Al", 0.4648, 0.3613, 0.9144], ["O", 0.3065, 0.8206, 0.5653], ["O", 0.4933, 0.5204, 0.9213], ["O", 0.4867, 0.9575, 0.7553], ["O", 0.5655, 0.7605, 0.5285], ["O", 0.169, 0.7399, 0.9062], ["O", 0.3873, 0.6299, 0.6128], ["O", 0.4791, 0.9924, 0.4725], ["Mg", 0.4353, 0.7909, 0.7326], ["Mg", 0.7096, 0.7927, 0.7739], ["O", 0.6429, 0.672, 0.8831], ["O", 0.2996, 0.9591, 0.8676], ["O", 0.2313, 0.8244, 0.4743], ["O", 0.146, 0.1831, 0.8783], ["Mg", 0.4569, 0.0128, 0.8425], ["O", 0.3327, 0.0986, 0.7075], ["Mg", 0.0198, 0.0693, 0.76], ["Mg", 0.1376, 0.8407, 0.697], ["Mg", 0.9139, 0.4104, 0.9254], ["O", 0.1244, 0.1245, 0.988], ["Mg", 0.194, 0.986, 0.583], ["O", 0.2678, 0.1649, 0.6048], ["O", 0.7171, 0.0537, 0.6084], ["O", 0.0125, 0.686, 0.9642], ["Al", 0.7795, 0.7446, 0.8703], ["O", 0.1656, 0.3699, 0.825], ["O", 0.8034, 0.7925, 0.5618], ["Mg", 0.3125, 0.423, 0.5002], ["O", 0.7876, 0.5668, 0.6154], ["O", 0.5534, 0.696, 0.7691], ["Mg", 0.3468, 0.9279, 0.5115], ["O", 0.392, 0.7109, 0.8601], ["O", 0.8881, 0.807, 0.638], ["O", 0.7753, 0.4772, 0.9547], ["O", 0.9832, 0.4463, 0.4627], ["O", 0.8141, 0.7207, 0.7287], ["Al", 0.4893, 0.6746, 0.9044], ["O", 0.4776, 0.7742, 0.9495], ["O", 0.7753, 0.7732, 0.4721], ["Mg", 0.2384, 0.2001, 0.821], ["O", 0.7136, 0.9929, 0.5153], ["O", 0.903, 0.2064, 0.7571], ["O", 0.0746, 0.3973, 0.6185], ["Al", 0.1885, 0.2855, 0.6326], ["Mg", 0.9754, 0.8201, 0.9213], ["O", 0.1867, 0.1159, 0.7701], ["O", 0.178, 0.3542, 0.5396], ["O", 0.2857, 0.3936, 0.6585], ["Mg", 0.82, 0.4705, 0.6686], ["O", 0.925, 0.4458, 0.5439], ["Al", 0.7861, 0.4643, 0.5719], ["O", 0.8015, 0.1528, 0.8892], ["Al", 0.1171, 0.6087, 0.9293], ["Al", 0.5679, 0.0677, 0.5139], ["O", 0.5996, 0.1948, 0.7322], ["O", 0.3277, 0.3355, 0.8907], ["O", 0.7991, 0.2675, 0.47], ["Al", 0.2511, 0.7991, 0.8654], ["O", 0.8219, 0.7643, 0.8182], ["O", 0.5789, 0.2235, 0.5155], ["Mg", 0.8807, 0.9461, 0.591], ["Mg", 0.8419, 0.8722, 0.6951], ["Al", 0.8079, 0.1198, 0.7912], ["O", 0.4914, 0.2957, 0.5937], ["O", 0.9649, 0.5108, 0.7016], ["Mg", 0.9476, 0.5352, 0.8482], ["Al", 0.6162, 0.0333, 0.7347], ["O", 0.0544, 0.9697, 0.901], ["O", 0.1273, 0.6104, 0.5724], ["Mg", 0.4417, 0.4399, 0.6308], ["O", 0.2978, 0.0211, 0.9497], ["Mg", 0.4843, 0.7896, 0.582], ["Al", 0.7998, 0.1889, 0.6205], ["O", 0.3704, 0.3783, 0.9905], ["O", 0.2531, 0.2687, 0.4714], ["Al", 0.1556, 0.2058, 0.5135]]}, "definitions": "The barrier for holes is the channel's valence edge less the insulator's, and that for electrons is the insulator's conduction edge less the channel's. By our own rule, the glass's valence edge passes over one filled level for every 20 anions, which in oxides usually puts it 0.2 to 0.7 eV under the highest, and with nitrogen can put it further. Its conduction edge passes over up to as many empty levels that are spread over fewer than ten atoms.", "run_times": ["r²SCAN and HSE06 on the channel's crystal in our DFT code (8 atoms): 26 s on 16 vCPUs (Intel Xeon).", "melt, quench and vibrations of the glass with PET-MAD, 6 runs (126 atoms): 1,269 to 2,663 s each on 4 vCPUs (AMD EPYC, Intel Xeon).", "r²SCAN relaxation of the glass in our DFT code, 6 runs (126 atoms): 90 to 244 s each on 16 vCPUs (AMD EPYC, Intel Xeon).", "levels of the glass in our DFT code, once with HSE06 and twice with dielectric-dependent PBE0, 6 runs (126 atoms): 185 to 324 s each on 16 vCPUs (AMD EPYC).", "melt and quench of the insulator on the channel with PET-MAD, 10 runs (248 atoms): 1,133 to 1,748 s each on 16 vCPUs (AMD EPYC).", "r²SCAN relaxation of the stack in our DFT code, 10 runs (248 atoms): 90 to 216 s each on 16 vCPUs (AMD EPYC, Intel Xeon)."]}